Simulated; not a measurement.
{"formula": "VAg2Au8", "space_group": "P-1", "property": "orbital make-up of the electronic states", "method": {"name": "r²SCAN, with Löwdin's projections of the states", "program": "our DFT code", "known_error": "In our tests on 61 crystals, our DFT code and VASP agreed within 0.05 eV on a centre and 1 point on a share nine times in ten, but another choice of orbitals often changes a share by 10 to 60% of itself, and typically moves a centre by 0.1 eV, or by 0.3 for an early metal's d and 0.7 for a metal's p."}, "notes": ["Our DFT code projects the states on free atoms' orbitals, made orthogonal by Löwdin's method, and our own script averages over energy, so counts and shares are approximate.", "A shell's centre is the mean energy of the middle 80% of its filled states, over all its element's atoms, and its marks are the means around their 10% and 90% points. Its count includes its share of the bonds, so a formally empty shell has one too.", "Energies are from the Fermi level, and states are counted down to −12 eV, or −17 for V 3d. A shell may have gaps between its marks, so its centre is a mean and needn't be a level. Weight in a distant band can pull a mark far out, and the centre too.", "Densities of states are of both spins, and are converged to about 5%, except beside narrow peaks and in dips. Those at the Fermi level are averaged over about 0.1 eV, so beside a steep edge they take in its tail.", "These states are calculated without spin–orbit coupling, which would split Au 5d.", "The remaining notes are on the crystal's structure and ground state.", "r²SCAN can give a metal moments that are too large, or that the real one lacks, and can choose the wrong order."], "caution": "Some of these results are doubtful; see the notes after them.", "values": {"filled_shells": {"V 3d": {"electrons_per_atom": 3.8, "centre_eV": -1.38, "lower_mark_eV": -5.0, "upper_mark_eV": -0.3}, "Ag 4d": {"electrons_per_atom": 9.9, "centre_eV": -4.63, "lower_mark_eV": -6.3, "upper_mark_eV": -2.9}, "Au 5d": {"electrons_per_atom": 9.8, "centre_eV": -4.42, "lower_mark_eV": -6.3, "upper_mark_eV": -2.5}}, "states_at_the_fermi_level_per_eV_per_atom": 0.33, "mean_states_per_eV_per_atom_in_ranges_from_the_fermi_level": {"−1.5 to 0 eV": 0.43, "−0.3 to 0 eV": 0.33, "0 to 0.3 eV": 0.31, "0 to 1.5 eV": 0.36}, "shares_at_the_fermi_level_percent": {"V 3d": 35, "Au 5d": 16, "Ag 4d": 3, "the rest": 46}, "states_at_the_fermi_level_per_eV_per_atom_of_its_element": {"V 3d": 1.28, "Ag 4d": 0.047, "Au 5d": 0.074}}, "structure": {"cell": {"a": 5.001, "b": 5.016, "c": 7.723, "alpha": 95.97, "beta": 91.7, "gamma": 98.61}, "sites": [["V", "1a", 0, 0, 0], ["Ag", "2i", 0.3678, 0.1866, 0.7258], ["Au", "2i", 0.0845, 0.5432, 0.1758], ["Au", "2i", 0.1709, 0.0876, 0.3559], ["Au", "2i", 0.2751, 0.6376, 0.5414], ["Au", "2i", 0.4588, 0.7382, 0.9104]], "relaxed_in": "r²SCAN", "starting_structure": "a calculated one from the Alexandria database"}, "ground_state": {"method": "r²SCAN", "program": "our DFT code", "energy_above_hull_meV_per_atom": 32, "magnetic_order": "antiferromagnetic"}, "notes_on_the_results": {"notes": ["Within 1.5 eV of the Fermi level the density of states, per eV and atom and averaged over about 0.1 eV, is highest (0.61) at −0.75 eV. Within 1.5 eV of the Fermi level it is lowest (0.29) at +0.25 eV.", "The rest of the states lies in shells that aren't named, such as most elements' outer s, or in no orbital, as between the atoms. At the Fermi level it is so large that the named shells are a poor description. Most metals' empty p shells aren't projected on, so their neighbours' counts and shares take in part of that weight."]}, "run_times": {"this_property": ["Our DFT code, r²SCAN single point with density of states (22 atoms, 150 k-points, 990-point k-mesh for the density of states, spin-polarised): 9.2 min on 16 vCPUs (Intel Xeon)."]}}